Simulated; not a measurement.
{"formula": "Y2Fe17C2", "space_group": "C2/m", "property": "plasma frequency and Fermi velocity", "method": {"name": "r²SCAN", "program": "The DFT code and BoltzTraP2 26.3.1", "known_error": "In our tests on 28 metals, its plasma frequencies missed the measured ones by 13% in the median and were mostly too high, most of all in the magnets Fe and FeSn, at 1.7 and 2.6 times the measured."}, "notes": ["BoltzTraP2 interpolated the bands from 4891 irreducible k-points. The sums over the Fermi surface are at 300 K, without spin–orbit coupling. The plasma frequency is Drude's, unscreened. All electrons are taken to have one mean free path λ, which isn't calculated. Correlations that make electrons heavier are left out.", "These are the figures of the magnetic order that is given, and can change much with that order.", "The remaining notes are on the crystal's structure and ground state.", "r²SCAN puts the magnetic metals Cr, Fe and Co too low in energy beside many of their compounds, so one that has been made can seem unstable, most of all where that element is among its competing phases.", "r²SCAN can give a metal moments that are too large, or that the real one lacks, and can choose the wrong order."], "structure": {"cell": {"a": 9.693, "b": 8.642, "c": 6.513, "beta": 98.36}, "sites": [["Y", "4i", 0.343, 0, 0.1611], ["Fe", "2a", 0, 0, 0], ["Fe", "4f", 0.25, 0.25, 0.5], ["Fe", "4h", 0, 0.292, 0.5], ["Fe", "4i", 0.0968, 0, 0.4047], ["Fe", "4i", 0.3445, 0, 0.6462], ["Fe", "8j", 0.0973, 0.2457, 0.1581], ["Fe", "8j", 0.1415, 0.1429, 0.782], ["C", "4e", 0.25, 0.25, 0]], "relaxed_in": "r²SCAN", "starting_structure": "a calculated one from the Materials Project"}, "values": {"plasma_frequency_eV": 2.07, "rms_fermi_velocity_1e5_m_per_s": 2.13, "resistivity_times_mean_free_path_1e-16_ohm_m2": 28.9, "lowest_plasma_frequency_eV": 1.9, "highest_plasma_frequency_eV": 2.22, "resistivity_times_mean_free_path_along_best_axis_1e-16_ohm_m2": 27.2, "resistivity_times_mean_free_path_along_worst_axis_1e-16_ohm_m2": 30.1, "spin_polarisation_of_current_percent": 66}, "ground_state": {"method": "r²SCAN", "program": "dft", "energy_above_hull_meV_per_atom": 50, "magnetic_order": "ferromagnetic"}, "notes_on_the_results": {"notes": ["The plasma frequency is 2.22 eV at 6° from [10−1], 2.09 at 25° from the normal to the ab plane and 1.90 along b, with a root mean square of 2.07.", "The resistivity times λ is 27.2 × 10⁻¹⁶ Ω m² at 3° from a, 29.4 at 3° from the normal to the ab plane and 30.1 along b, with a harmonic mean of 28.9.", "The mean plasma frequency is 1.88 eV for the majority spin and 0.86 eV for the minority spin, which add in squares. In these sums the two spins have 0.29 and 0.18 states per eV and atom, with root-mean-square velocities of 2.47 and 1.43 × 10⁵ m/s. With one relaxation time, the current's spin polarisation is 66%, in favour of the majority spin."]}, "run_times": {"this_property": ["r²SCAN single point with band energies, 45 runs (21 atoms, 336 k-points, spin-polarised): from 46 s (bands at 113 k-points) to 3.9 min (bands at 212 k-points) on 16 vCPUs, summing to 70 min.", "BoltzTraP2, band interpolation and Boltzmann transport, 4 runs (21 atoms, 19 bands): from 6 s (226 irreducible k-points) to 25 s (1,692 irreducible k-points) on 4 vCPUs (AMD EPYC), summing to 49 s.", "BoltzTraP2, band interpolation and Boltzmann transport (21 atoms, 19 bands, 4,891 irreducible k-points): 73 s on 32 vCPUs (AMD EPYC).", "Together these used 19 vCPU-hours."]}}